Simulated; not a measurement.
{"formula": "ScRuAl", "space_group": "Imma", "property": "Bader charges", "method": {"name": "r²SCAN, with Bader's analysis of the density", "program": "our DFT code", "known_error": "In our tests on over 100 crystals, our DFT code's and VASP's mean charges of an element differed by 0.01 e in the median, and by about 0.3 e at most, in perchlorates, where our DFT code's match a calculation with all the electrons."}, "notes": ["A Bader charge is not an oxidation state: in a salt it's usually smaller, and in an alloy it also counts how the atoms share the space.", "Our own script averages the atoms' charges, and gives any maximum of the density on a bond between two like atoms of a non-metal or metalloid to those atoms.", "Electrons between the atoms, as in an electride, count as an atom's unless the density has a maximum there."], "caution": "The crystal's structure or ground state is in some doubt; see the notes after the results.", "values": {"mean_charges_e": {"Sc": 1.49, "Ru": -2.69, "Al": 1.2}, "mean_basin_volumes_Å3": {"Sc": 11.4, "Ru": 28.2, "Al": 10.2}}, "structure": {"cell": {"a": 5.321, "b": 5.544, "c": 6.761}, "sites": [["Sc", "4e", 0, 0.25, 0.6454], ["Ru", "4a", 0, 0, 0], ["Al", "4c", 0.25, 0.25, 0.25]], "relaxed_in": "r²SCAN", "starting_structure": "a calculated one from the Alexandria database"}, "ground_state": {"method": "r²SCAN", "program": "our DFT code", "energy_above_hull_meV_per_atom": 42, "magnetic_order": "antiferromagnetic", "kind_of_order_is_decided_in_this_method": false}, "notes_on_the_results": {"notes": ["The remaining notes are on the crystal's structure and ground state.", "Another structure of this formula, one from OQMD in space group I4mm, lies 39 meV per atom below the crystal.", "The magnetic order is undecided, since the lowest states are too close to rank with confidence. DFT often gives a metal weak moments that the real one lacks, so this one's may not be real."]}, "run_times": {"this_property": ["Our DFT code, r²SCAN single point with Bader charges (12 atoms, 504 k-points, spin-polarised): 50 s on 16 vCPUs (Intel Xeon)."]}}